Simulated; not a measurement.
{"title": "First ligand exchange, on α-cristobalite SiO₂(101) with 4.9 single silanols per nm²: Si(nPr)Cl₃ binds at O–H and loses Cl as HCl", "sort": "first ligand exchange", "process": "Steps of this sort occur in an inhibitor's adsorption for area-selective deposition. These molecules and this surface are one of many combinations that were calculated for comparison, and need not be a working process.", "equation": "O–H* + Si(nPr)Cl₃ → O–Si(nPr)Cl₂* + HCl", "notation": "A star marks what is bound to the surface. nPr is propyl.", "surface": "α-cristobalite SiO₂(101) with 4.9 single silanols per nm²", "molecules": ["Si(nPr)Cl₃, trichloro(propyl)silane", "HCl, hydrogen chloride"], "series": [{"series": "on several surfaces: Si(nPr)Cl₃ binds at X–H and loses Cl as HCl", "what_changes": "the surface", "here": "α-cristobalite SiO₂(101) with 4.9 single silanols per nm²"}, {"series": "on α-cristobalite SiO₂(101) with 4.9 single silanols per nm²: Si(nPr)L₃ binds at O–H and loses L as HL", "what_changes": "the ligand L", "here": "Cl"}, {"series": "on α-cristobalite SiO₂(101) with 4.9 single silanols per nm²: a precursor of Si binds at O–H and loses Cl as HCl", "what_changes": "the rest of the precursor", "here": "Si(nPr)Cl₃"}, {"series": "on α-cristobalite SiO₂(101) with 4.9 single silanols per nm²: Si(nPr)Cl₃ binds at O–H and loses L as HL", "what_changes": "which ligand L reacts", "here": "Cl"}], "method": {"slab": "The slab was cut from the bulk crystal, with two sheets of tetrahedra. Its lowest layers are held at the bulk's places, and their cut bonds are capped with H. Its top was annealed with the learned potential PET-MAD-S 1.6, and r²SCAN+rVV10 then chose among several forms. The cell has r²SCAN+rVV10's own lattice constants. For this record DFT relaxed all but the 40 held atoms of the slab's 112 (Si₃₂H₁₆O₆₄), in a periodic cell of 12.86 by 12.86 Å at 99° (1.63 nm²) that is 27.5 Å high.", "dft": "Plane-wave PAW DFT in our DFT code, with a cutoff of 540 eV (around which the plane waves fade out), the Γ point alone, Gaussian smearing of 0.01 eV and a dipole correction. Each gas is one molecule in a box, at the same cutoff. Structures were converged on r²SCAN+rVV10's own forces, to 0.03 eV/Å unless a doubt says otherwise, by our optimiser, in which a learned potential only chooses the next point. Each energy is then a single point with a search for lower electronic states, magnetic ones included. The values in HSE06-D3(BJ), rev-vdW-DF2, RPBE and ωB97M-V are such single points on r²SCAN+rVV10's structures, and not those methods' own minima or saddles. RPBE has no dispersion term, so can put a state that dispersion binds, as it does a large adsorbed molecule, far too high.", "search": "Paths were searched with the potential PET-MAD (PET-MAD-S 1.6, learned from r²SCAN without spin), with D3(BJ) added. From 8 choices of reacting atoms it relaxed 224 poses with the bonds half made, tried to climb from 35 of them to saddles, and drove the bonds from 20 other starts, and found 32 paths, repeats included. The choices were of these sorts: at an OH bonded to one Si, with that group's own hydrogen; at an OH bonded to one Si, whose proton is passed on by an OH bonded to one Si. A second learned potential made 192 further searches for saddles and relaxed 200 poses of the adsorbed gas. The path that is given began as the second potential's proposal. 9 of the lowest paths were then tried in DFT. The record gives one that runs downhill from the gas if there is one, and otherwise the lowest, preferring those without side reactions. Each saddle has a negative curvature in DFT, and was followed down on both sides. A lower path, or another reaction altogether, may exist. Any barrier between the gas and the path's start wasn't searched for in DFT.", "clusters": "A value “on a cluster” is the slab's in ωB97M-V, plus the named method's less ωB97M-V's on C3H11Cl3OSi2, which is cut from each structure around the reacting atoms, with H on its 3 cut bonds. A gas is its own cluster. Those runs are our DFT code's, all-electron and scalar-relativistic, with the functionals in x2c-TZVPPall with added diffuse functions, and with no counterpoise correction. CCSD(T) is on restricted Hartree–Fock orbitals, with a frozen core and frozen natural orbitals, in x2c-TZVPPall, and MP2 adds the step to x2c-QZVPPall with diffuse functions, without extrapolating. Whatever the cluster leaves out, such as most of a molecule's binding by dispersion, stays the hybrid's. As a test of the cut, the change from r²SCAN+rVV10 to ωB97M-V in the barrier differs by 0.01 eV between cluster and slab, or 2% of that value.", "zero_point_terms": "They are harmonic, from the vibrations of 17 atoms at and around the reacting bonds, with all the others held. Each is for r²SCAN+rVV10's own states, and needn't suit a method whose value is between others. ", "warnings": "The optimiser's points go through the program's interface for dynamics, which can warn of a trajectory's energy whenever the search jumps to an unrelated structure. A real change of electronic state at a given structure shows against its single point, and is then listed as a doubt."}, "known_errors": ["This sort of step missed our check against measurements. Against 4 measured apparent activation energies, of silanes with silica's OH and of water with Al–CH₃, with zero-point terms added, r²SCAN+rVV10 was off by 0.27 eV on average (31% of their mean size), and too low in 2. On the same structures the error was 0.26 eV (30%) in HSE06-D3(BJ), 0.28 eV (33%) in rev-vdW-DF2, 0.48 eV (56%) in RPBE. Of 5 differences over 0.3 eV between those cases, r²SCAN+rVV10 had the right sign in 3, and was off by 0.45 eV (55%) on average. One reference was measured in supercritical CO₂, and one is our slope through two measured rates. No barrier of a metal precursor, or on a nitride, was checked. As a rough test of energies, one molecule's ligand exchanges in r²SCAN+rVV10 released this share of a whole cycle's measured heat, which includes the film's condensation: 72% for Al₂O₃.", "In 97 random steps of this kind, searched with one potential, a second search with twice the tries found a path more than 0.1 eV lower, or one with no barrier, in 16, where barriers averaged 0.9 eV. Three slower ones hadn't ended, and neither search can find a mechanism that wasn't among its routes.", "On our structures, mostly of non-metals, VASP's single points repeated 133 of r²SCAN+rVV10's barriers to 0.008 eV on average (1% of their mean size), and 159 reaction energies to 0.012 eV (1%). A finer k-mesh moved such values by under 0.01 eV on average (under 1%), and by 0.17 eV at most.", "Energies are electronic ones, extrapolated to no smearing, with no zero-point, thermal or entropy terms and no spin–orbit coupling. They hold for this slab and coverage, and the slab's size wasn't varied for this case."], "doubts": ["Some of these results are doubtful; see the notes after them."], "reacting_bonds": {"site_and_mechanism": "at an OH bonded to one Si, with that group's own hydrogen", "bonds_to_form": ["H109–Cl124", "Si113–O105"], "bonds_to_break": ["O105–H109", "Si113–Cl124"]}, "outcome": "One saddle was found on the path.", "values": [{"quantity": "barrier", "definition": "The energy of the saddle less that of the adsorbed complex. The path itself starts 0.79 eV above the latter, and no barrier between those two was calculated.", "eV": {"r²SCAN+rVV10": 0.8, "CCSD(T) on a cluster": 0.9, "HSE06-D3(BJ)": 0.84, "rev-vdW-DF2": 0.82, "RPBE": 1.06, "ωB97M-V": 0.82}, "agreement": "The slab's 4 methods with dispersion span 0.04 eV, or 5% of r²SCAN+rVV10's value.", "zero_point_term_to_add_eV": {"r²SCAN+rVV10": 0.02}}, {"quantity": "saddle's energy from the gas", "definition": "The energy of the saddle less that of the reactants apart. It's negative where the saddle lies below the gas's level.", "eV": {"r²SCAN+rVV10": 0.19, "CCSD(T) on a cluster": 0.25, "HSE06-D3(BJ)": 0.13, "rev-vdW-DF2": 0.28, "RPBE": 1.32, "ωB97M-V": 0.18}, "agreement": "The slab's 4 methods with dispersion agree on the sign, and span 0.15 eV, or 79% of r²SCAN+rVV10's value. RPBE, without dispersion, has the same sign as r²SCAN+rVV10.", "zero_point_term_to_add_eV": {"r²SCAN+rVV10": 0.04}}, {"quantity": "reverse barrier", "definition": "The energy of the saddle less that of the path's end.", "eV": {"r²SCAN+rVV10": 1.17, "CCSD(T) on a cluster": 1.29, "HSE06-D3(BJ)": 1.21, "rev-vdW-DF2": 1.16, "RPBE": 1.37, "ωB97M-V": 1.17}, "agreement": "The slab's 4 methods with dispersion span 0.05 eV, or 4% of r²SCAN+rVV10's value.", "zero_point_term_to_add_eV": {"r²SCAN+rVV10": 0.08}}, {"quantity": "largest rise", "definition": "Each method's own largest rise from one state to a later one, between the reactants and the products, among the states that it calculated. In r²SCAN+rVV10 it's from the adsorbed complex to the saddle.", "eV": {"r²SCAN+rVV10": 0.8, "CCSD(T) on a cluster": 0.9, "HSE06-D3(BJ)": 0.84, "rev-vdW-DF2": 0.82, "RPBE": 1.32, "ωB97M-V": 0.82}, "agreement": "The slab's 4 methods with dispersion span 0.04 eV, or 5% of r²SCAN+rVV10's value.", "zero_point_term_to_add_eV": {"r²SCAN+rVV10": 0.02}}, {"quantity": "adsorption energy", "definition": "The energy of the adsorbed complex less that of the reactants apart. It's negative where the gas binds, before it reacts. Only places near the reacting sites were searched.", "eV": {"r²SCAN+rVV10": -0.61, "CCSD(T) on a cluster": -0.65, "HSE06-D3(BJ)": -0.71, "rev-vdW-DF2": -0.54, "RPBE": 0.26, "ωB97M-V": -0.65}, "agreement": "The slab's 4 methods with dispersion agree on the sign, and span 0.17 eV, or 28% of r²SCAN+rVV10's value. RPBE, without dispersion, has the opposite sign to r²SCAN+rVV10.", "zero_point_term_to_add_eV": {"r²SCAN+rVV10": 0.01}}, {"quantity": "reaction energy", "definition": "The energy of the products apart less that of the reactants apart. It's negative where the step releases energy. The surface after was relaxed from this path's end, and may not be in its lowest form.", "eV": {"r²SCAN+rVV10": -0.48, "CCSD(T) on a cluster": -0.59, "HSE06-D3(BJ)": -0.56, "rev-vdW-DF2": -0.42, "RPBE": 0.04, "ωB97M-V": -0.53}, "agreement": "The slab's 4 methods with dispersion agree on the sign, and span 0.14 eV, or 29% of r²SCAN+rVV10's value. RPBE, without dispersion, has the opposite sign to r²SCAN+rVV10.", "zero_point_term_to_add_eV": {"r²SCAN+rVV10": -0.1}}, {"quantity": "reaction energy to the lowest product found", "definition": "The same equation's energy, to the lowest product of a separate search over sites and conformers, which a learned potential proposed and DFT relaxed. No path to that product was calculated. This case's series take this value. Its route or site, before it relaxed: at an OH bonded to one Si, with that group's own hydrogen. In it O98 is bonded to Si113 and Si74; Si113 is bonded to O98, C116, Cl124 and Cl126. It's the lower of the two in r²SCAN+rVV10, but in RPBE the product of the plain reaction energy lies lower.", "eV": {"r²SCAN+rVV10": -0.64, "HSE06-D3(BJ)": -0.73, "rev-vdW-DF2": -0.56, "RPBE": 0.18, "ωB97M-V": -0.7}, "agreement": "The slab's 4 methods with dispersion agree on the sign, and span 0.17 eV, or 27% of r²SCAN+rVV10's value. RPBE, without dispersion, has the opposite sign to r²SCAN+rVV10."}, {"quantity": "reaction energy before anything leaves", "definition": "The energy of the path's end less that of the reactants apart.", "eV": {"r²SCAN+rVV10": -0.98, "CCSD(T) on a cluster": -1.03, "HSE06-D3(BJ)": -1.07, "rev-vdW-DF2": -0.88, "RPBE": -0.05, "ωB97M-V": -0.99}, "agreement": "The slab's 4 methods with dispersion agree on the sign, and span 0.19 eV, or 19% of r²SCAN+rVV10's value. RPBE, without dispersion, has the same sign as r²SCAN+rVV10.", "zero_point_term_to_add_eV": {"r²SCAN+rVV10": -0.04}}, {"quantity": "desorption energy of what leaves", "definition": "The energy of the products apart less that of the path's end. It includes the surface's relaxation afterwards, and no barrier to it was searched for.", "eV": {"r²SCAN+rVV10": 0.5, "CCSD(T) on a cluster": 0.45, "HSE06-D3(BJ)": 0.52, "rev-vdW-DF2": 0.47, "RPBE": 0.09, "ωB97M-V": 0.46}, "agreement": "The slab's 4 methods with dispersion agree on the sign, and span 0.06 eV, or 12% of r²SCAN+rVV10's value. RPBE, without dispersion, has the same sign as r²SCAN+rVV10.", "zero_point_term_to_add_eV": {"r²SCAN+rVV10": -0.06}}], "rate_constants": {"about": "log₁₀ of rates in s⁻¹ over one saddle at one site, by harmonic transition-state theory. Each takes its method's energies, and r²SCAN+rVV10's quantum vibrations of the atoms that the zero-point terms cover, with those under 50 cm⁻¹ raised to that. The spread is that of the methods with dispersion. It isn't the whole error, since tunnelling, other paths, anharmonic motion and the other atoms' entropy are left out. None is given where a barrier is too low for the theory, or from a molecule that the method binds by under 3kT. They haven't been checked against measurements, and aren't rates of growth or etching.", "tables": [{"of": "From the gas over the saddle. It's for a free site and an ideal gas at 1 Torr, and holds while adsorbed molecules mostly desorb again. None is given where they would mostly fill the site. ", "rates": [{"spread_in_decades": 2.0}, {"celsius": 200, "log10_per_second": {"r²SCAN+rVV10": -4.1, "CCSD(T) on a cluster": -4.8, "HSE06-D3(BJ)": -3.4, "RPBE": -16.0, "ωB97M-V": -3.9}, "spread_in_decades": 1.6}, {"celsius": 300, "log10_per_second": {"r²SCAN+rVV10": -3.6, "CCSD(T) on a cluster": -4.1, "HSE06-D3(BJ)": -3.1, "rev-vdW-DF2": -4.4, "RPBE": -13.5, "ωB97M-V": -3.4}, "spread_in_decades": 1.3}, {"celsius": 400, "log10_per_second": {"r²SCAN+rVV10": -3.2, "CCSD(T) on a cluster": -3.7, "HSE06-D3(BJ)": -2.8, "rev-vdW-DF2": -3.9, "RPBE": -11.6, "ωB97M-V": -3.1}, "spread_in_decades": 1.1}]}, {"of": "From the adsorbed complex over the saddle. The molecule can desorb instead, so this doesn't rank gases by how readily they react. ", "rates": [{"log10_per_second": {"RPBE": null, "ωB97M-V": 0.0}, "spread_in_decades": 1.3}, {"celsius": 200, "log10_per_second": {"r²SCAN+rVV10": 2.6, "CCSD(T) on a cluster": 1.6, "HSE06-D3(BJ)": 2.2, "rev-vdW-DF2": 2.4, "RPBE": null, "ωB97M-V": 2.4}}, {"celsius": 300, "log10_per_second": {"r²SCAN+rVV10": 4.1, "CCSD(T) on a cluster": 3.2, "HSE06-D3(BJ)": 3.7, "rev-vdW-DF2": 3.9, "RPBE": null, "ωB97M-V": 3.9}, "spread_in_decades": 0.9}, {"celsius": 400, "log10_per_second": {"r²SCAN+rVV10": 5.1, "CCSD(T) on a cluster": 4.4, "HSE06-D3(BJ)": 4.8, "RPBE": null}, "spread_in_decades": 0.7}]}, {"of": "Backwards from the path's end over the saddle. The molecule can desorb instead, so this doesn't rank gases by how readily they react. ", "rates": [{"log10_per_second": {"RPBE": null}, "spread_in_decades": 1.8}, {"celsius": 200, "log10_per_second": {"r²SCAN+rVV10": -1.7, "CCSD(T) on a cluster": -2.9, "HSE06-D3(BJ)": -2.0, "rev-vdW-DF2": -1.5, "RPBE": null, "ωB97M-V": -1.6}, "spread_in_decades": 1.4}, {"celsius": 300, "log10_per_second": {"r²SCAN+rVV10": 0.6, "CCSD(T) on a cluster": -0.4, "HSE06-D3(BJ)": 0.4, "rev-vdW-DF2": 0.7, "RPBE": null, "ωB97M-V": 0.7}, "spread_in_decades": 1.1}, {"celsius": 400, "log10_per_second": {"r²SCAN+rVV10": 2.3, "CCSD(T) on a cluster": 1.4, "HSE06-D3(BJ)": 2.0, "rev-vdW-DF2": 2.3, "RPBE": null, "ωB97M-V": 2.3}, "spread_in_decades": 0.9}]}]}, "states": {"about": "All of these are r²SCAN+rVV10's, unless a key names another method. An atom's number is its place in the cell, and a bonded neighbour is any atom within about 1.3 times the sum of the covalent radii, which at a saddle can be a mere contact. Energies count from the surface before the step, with any arriving gas far away. An imaginary wavenumber is from DFT's curvature along a direction that the optimiser's model gave, so its size is a lower limit. Stiff vibrations are the harmonic ones above 1300 cm⁻¹, of the atoms around the reacting bonds alone. A slab's gap and edges are those of the whole thin slab at its k-points, surface states and underside included, so they aren't the material's own. Where a molecule has no bound empty level, its LUMO is a state of its box. The dipole is the whole cell's, and is positive where its positive end is on top.", "in_order": [{"state": "the surface before the step", "is": "a minimum", "lengths_Å": {"O105–H109": 0.96}, "stiff_vibrations_per_cm": [3799], "bonded_neighbours_Å": {"O105": "H109 0.96, Si81 1.63", "H109": "O105 0.96"}, "bader_charges_e": {"O105": -1.45, "H109": 0.62}, "gap_eV": {"r²SCAN+rVV10": 6.72, "HSE06-D3(BJ)": 7.77}, "band_edges_from_the_vacuum_eV": {"r²SCAN+rVV10": {"highest_filled": -8.31, "lowest_empty": -1.59}, "HSE06-D3(BJ)": {"highest_filled": -9.17, "lowest_empty": -1.4}}, "dipole_e_Å": -0.08}, {"state": "the arriving gas", "is": "a molecule of SiC₃H₇Cl₃", "lengths_Å": {"Si113–Cl124": 2.04}, "bonded_neighbours_Å": {"Si113": "C116 1.85, Cl124 2.04, Cl126 2.04, Cl125 2.04", "Cl124": "Si113 2.04"}, "bader_charges_e": {"Si113": 2.98, "Cl124": -0.78}, "homo_lumo_gap_eV": {"r²SCAN+rVV10": 7.27, "HSE06-D3(BJ)": 7.79}}, {"state": "the adsorbed complex", "is": "a minimum off the path, the lowest that was found with the gas whole, which may lie at another site", "energy_eV": -0.61, "lengths_Å": {"Si113–Cl124": 2.05, "Cl126–H102": 2.4, "H123–Si64": 3.04}, "bonded_neighbours_Å": {"Si64": "O68 1.61, O48 1.62, O88 1.62, O69 1.62", "H102": "O98 0.96", "Si113": "C116 1.84, Cl125 2.04, Cl124 2.05, Cl126 2.07", "H123": "C116 1.09", "Cl124": "Si113 2.05", "Cl126": "Si113 2.07"}, "bader_charges_e": {"Si64": 3.36, "H102": 0.62, "Si113": 2.96, "H123": 0.04, "Cl124": -0.77, "Cl126": -0.77, "sum over the atoms from the gas": 0.03}, "gap_eV": {"r²SCAN+rVV10": 6.47, "HSE06-D3(BJ)": 7.28}, "dipole_e_Å": -0.06}, {"state": "the path's start", "is": "a minimum", "energy_eV": 0.18, "lengths_Å": {"H109–Cl124": 2.33, "Si113–O105": 1.85, "O105–H109": 0.99, "Si113–Cl124": 2.31}}, {"state": "the saddle", "is": "a saddle", "energy_eV": 0.19, "lengths_Å": {"H109–Cl124": 2.16, "Si113–O105": 1.81, "O105–H109": 0.99, "Si113–Cl124": 2.45}, "angles_deg": {"O105–H109–Cl124": 114, "Si113–Cl124–H109": 59, "H109–O105–Si113": 107, "Cl124–Si113–O105": 78}, "imaginary_wavenumber_per_cm": 55, "bonded_neighbours_Å": {"O105": "H109 0.99, Si81 1.72, Si113 1.81", "H109": "O105 0.99", "Si113": "O105 1.81, C116 1.85, Cl125 2.07, Cl126 2.13, Cl124 2.45", "Cl124": "Si113 2.45"}, "bader_charges_e": {"O105": -1.55, "H109": 0.66, "Si113": 2.95, "Cl124": -0.73}, "gap_eV": {"r²SCAN+rVV10": 5.78, "HSE06-D3(BJ)": 6.61}, "dipole_e_Å": -0.14}, {"state": "the path's end", "is": "a minimum", "energy_eV": -0.98, "lengths_Å": {"H109–Cl124": 1.32, "Si113–O105": 1.62, "O105–H109": 3.45, "Si113–Cl124": 4.04}, "bonded_neighbours_Å": {"O105": "Si81 1.62, Si113 1.62", "H109": "Cl124 1.32", "Si113": "O105 1.62, C116 1.84, Cl126 2.05, Cl125 2.06", "Cl124": "H109 1.32"}, "bader_charges_e": {"O105": -1.68, "H109": 0.41, "Si113": 3.07, "Cl124": -0.42}, "gap_eV": {"r²SCAN+rVV10": 6.32, "HSE06-D3(BJ)": 7.16}, "dipole_e_Å": -0.03}, {"state": "the surface after the step", "is": "a minimum", "lengths_Å": {"Si113–O105": 1.61}, "bonded_neighbours_Å": {"O105": "Si113 1.61, Si81 1.62", "Si113": "O105 1.61, C116 1.84, Cl126 2.04, Cl125 2.07"}, "bader_charges_e": {"O105": -1.68, "Si113": 3.08}, "gap_eV": {"r²SCAN+rVV10": 6.47, "HSE06-D3(BJ)": 7.29}, "band_edges_from_the_vacuum_eV": {"r²SCAN+rVV10": {"highest_filled": -7.86, "lowest_empty": -1.38}, "HSE06-D3(BJ)": {"highest_filled": -8.5, "lowest_empty": -1.2}}, "dipole_e_Å": 0.09}, {"state": "the leaving gas", "is": "a molecule of HCl", "lengths_Å": {"H109–Cl124": 1.28}, "stiff_vibrations_per_cm": [2971], "bonded_neighbours_Å": {"H109": "Cl124 1.28", "Cl124": "H109 1.28"}, "bader_charges_e": {"H109": 0.29, "Cl124": -0.29}, "homo_lumo_gap_eV": {"r²SCAN+rVV10": 7.77, "HSE06-D3(BJ)": 8.29}}]}, "structures": {"about": "Positions in Å of the reacting groups and the atoms that hold them, with the vacuum along +z. The slab is periodic in its plane, so two bonded atoms may be printed a cell apart. The minima and saddles are r²SCAN+rVV10's.", "the path's start": "Si81 5.11 12.21 12.71; O105 4.80 11.40 14.19; H109 4.74 10.42 14.09; Si113 4.29 11.93 15.88; C114 8.01 10.65 17.34; C115 6.88 10.95 16.37; C116 5.65 11.55 17.08; H117 7.69 9.94 18.11; H118 8.35 11.56 17.85; H119 8.87 10.22 16.82; H120 7.24 11.65 15.60; H121 6.60 10.03 15.85; H122 5.92 12.48 17.58; H123 5.28 10.85 17.83; Cl124 3.42 9.78 15.90; Cl125 2.43 12.60 16.58; Cl126 4.85 13.91 15.26", "the saddle": "Si81 5.13 12.24 12.69; O105 4.82 11.50 14.22; H109 4.63 10.53 14.18; Si113 4.40 12.06 15.89; C114 7.98 10.47 17.39; C115 6.89 10.88 16.40; C116 5.69 11.53 17.11; H117 7.59 9.75 18.12; H118 8.36 11.33 17.93; H119 8.81 9.99 16.86; H120 7.31 11.58 15.67; H121 6.56 10.00 15.84; H122 6.01 12.42 17.66; H123 5.24 10.83 17.82; Cl124 3.46 9.80 15.84; Cl125 2.51 12.69 16.49; Cl126 5.07 14.01 15.37", "the path's end": "Si81 5.07 12.34 12.79; O105 4.91 11.75 14.29; H109 3.80 8.54 14.87; Si113 4.89 12.28 15.82; C114 7.66 9.53 17.32; C115 7.06 10.62 16.45; C116 5.66 11.03 16.93; H117 7.04 8.63 17.32; H118 7.76 9.86 18.36; H119 8.65 9.25 16.96; H120 7.71 11.49 16.44; H121 7.00 10.27 15.42; H122 5.69 11.43 17.95; H123 4.99 10.16 16.96; Cl124 2.77 8.84 15.64; Cl125 2.93 12.67 16.36; Cl126 5.88 14.07 15.95"}, "notes_on_the_results": {"doubts": ["The path's start lies 0.79 eV above the adsorbed complex. No path up to it was converged, so a higher saddle may lie there. Or a much easier way may start from that complex."]}, "run_times": ["search for the step's paths with the learned potential PET-MAD and D3(BJ) (126 atoms): 4,803 s on 16 vCPUs (AMD EPYC).", "first guesses at the step's saddles with the learned potential PET-MAD and D3(BJ) (126 atoms): 289 s on 16 vCPUs (Intel Xeon).", "searches for saddles and their ends with a learned potential, and not DFT, 3 runs (126 atoms): 61 to 241 s each on one shared H100.", "turning groups about their bonds, with no energies: 3 s on 4 vCPUs (AMD EPYC).", "relaxations with a learned potential, and not DFT, 2 runs (124 to 126 atoms): 33 to 35 s each on one shared H100.", "checks of the proposed structures with the learned potential PET-MAD and D3(BJ), 2 runs (126 atoms): 37 to 434 s each on 8 vCPUs (AMD EPYC, Intel Xeon).", "r²SCAN+rVV10 relaxation in our DFT code, with the learned potential PET-MAD choosing the steps, 10 runs (112 to 126 atoms): 40 to 95 s each on 16 vCPUs (AMD EPYC).", "r²SCAN+rVV10 single point in our DFT code, with a search for lower electronic states, 13 runs (112 to 126 atoms): 43 to 115 s each on 16 vCPUs (AMD EPYC).", "r²SCAN+rVV10 relaxation of a molecule in our DFT code, with the learned potential PET-MAD choosing the steps, 2 runs (2 to 14 atoms): 12 to 34 s each on 8 vCPUs (AMD EPYC).", "r²SCAN+rVV10 single point of a molecule in our DFT code, with a search for lower electronic states, 2 runs (2 to 14 atoms): 18 to 44 s each on 8 vCPUs (AMD EPYC).", "r²SCAN+rVV10 search for saddles and their ends in our DFT code, with the learned potential PET-MAD choosing the steps, 2 runs (126 atoms): 1,327 to 1,470 s each on 16 vCPUs (AMD EPYC, Intel Xeon).", "search for the lowest product with the learned potential PET-MAD and D3(BJ) (126 atoms): 834 s on 16 vCPUs (AMD EPYC).", "rev-vdW-DF2 single point in our DFT code, with a search for lower electronic states, 2 runs (112 to 124 atoms): 34 to 78 s each on 16 vCPUs (AMD EPYC).", "RPBE single point in our DFT code, with a search for lower electronic states, 2 runs (112 to 124 atoms): 26 to 29 s each on 16 vCPUs (AMD EPYC).", "HSE06-D3(BJ) single point in our DFT code, with a search for lower electronic states, 2 runs (112 to 124 atoms): 18 s each on one H200.", "ωB97M-V single point in our DFT code, with a search for lower electronic states, 2 runs (112 to 124 atoms): 27 to 29 s each on one H200.", "rev-vdW-DF2 single point of a molecule in our DFT code, with a search for lower electronic states, 2 runs (2 to 14 atoms): 21 to 29 s each on 8 vCPUs (AMD EPYC).", "RPBE single point of a molecule in our DFT code, with a search for lower electronic states, 2 runs (2 to 14 atoms): 11 to 24 s each on 8 vCPUs (AMD EPYC, Intel Xeon).", "HSE06-D3(BJ) single point of a molecule in our DFT code, with a search for lower electronic states, 2 runs (2 to 14 atoms): 19 to 66 s each on 8 vCPUs (AMD EPYC, Intel Xeon).", "ωB97M-V single point of a molecule in our DFT code, with a search for lower electronic states, 2 runs (2 to 14 atoms): 58 to 222 s each on 8 vCPUs (AMD EPYC).", "rev-vdW-DF2 single points on 4 structures in our DFT code, with a search for lower electronic states (126 atoms): 315 s on 16 vCPUs (AMD EPYC).", "RPBE single points on 4 structures in our DFT code, with a search for lower electronic states (126 atoms): 177 s on 16 vCPUs (AMD EPYC).", "HSE06-D3(BJ) single points on 4 structures in our DFT code, with a search for lower electronic states (126 atoms): 51 s on one H100.", "ωB97M-V single points on 4 structures in our DFT code, with a search for lower electronic states (126 atoms): 102 s on one H200.", "r²SCAN+rVV10 force constants by finite differences in our DFT code, 5 runs (112 to 126 atoms): 117 to 1,236 s each on 16 vCPUs (AMD EPYC).", "r²SCAN+rVV10 force constants by finite differences in our DFT code, 2 runs (2 to 14 atoms): 36 to 467 s each on 8 vCPUs (AMD EPYC).", "single points of a molecule or a capped cluster in HSE06-D3(BJ), ωB97M-V, r²SCAN+rVV10, in a triple-zeta basis, in our DFT code, 7 runs (2 to 20 atoms): 5 to 24 s each on 8 vCPUs (AMD EPYC).", "CCSD(T) of a molecule or a capped cluster in a triple-zeta basis, with MP2 in a quadruple-zeta one, in our DFT code, 2 runs (2 to 6 atoms): 7 s each on 8 vCPUs (AMD EPYC).", "CCSD(T) of a molecule or a capped cluster in a triple-zeta basis, with MP2 in a quadruple-zeta one, in our DFT code, 5 runs (14 to 20 atoms): 71 to 193 s each on 16 vCPUs (AMD EPYC, Intel Xeon)."]}